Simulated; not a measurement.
{"material": "amorphous B₅₇Li₃₅Al₈ oxide", "nominal_atomic_percent": {"Al": 3.72, "B": 26.51, "Li": 16.28, "O": 53.49}, "how_its_cells_were_made": "The learned potential PET-MAD-S 1.6 cooled 6 melts of about 100 atoms (starting temperature 2300 to 2700 K) at 64 to 75 K/ps, with its pressure corrected to DFT's, to 45% of their starting temperature, and then to 300 K in a few ps. VASP, in r²SCAN+rVV10 without spin, then relaxed each glass's atoms and volume at 0 K. Springs kept the hot anions from pairing. So fast a quench leaves more disorder than a real glass has, and the composition may really crystallise or unmix.", "cell": "Number 6 of 6. One cell's values scatter about the glass's.", "atoms_in_the_cell": {"Al": 3, "B": 27, "Li": 16, "O": 53}, "structure": {"method": "A learned potential's quench, last relaxed in r²SCAN+rVV10 by our DFT code.", "cubic_cell_side_angstrom": 10.093, "positions_angstrom": {"Al": [[2.28, 7.09, 4.09], [3.62, 4.4, 0.28], [7.61, 4.95, 8.29]], "B": [[0.58, 9.36, 3.06], [7.33, 0.36, 9.57], [0.42, 3.35, 3.8], [1.73, 1.34, 4.05], [4.29, 8.32, 5.65], [0.09, 4.39, 8.1], [8.17, 3.22, 2.96], [8.46, 8.51, 3.86], [6.29, 5.29, 0.55], [5.54, 1.63, 5.92], [9.0, 7.64, 6.04], [6.47, 3.9, 6.12], [3.79, 9.44, 0.45], [6.15, 9.0, 0.86], [3.1, 6.44, 8.38], [4.12, 1.77, 0.58], [0.75, 5.99, 6.34], [2.25, 4.7, 2.63], [8.61, 9.45, 7.74], [5.36, 5.7, 7.44], [0.38, 10.06, 8.0], [6.21, 9.46, 4.91], [1.19, 2.15, 8.26], [2.37, 8.59, 7.32], [6.83, 5.09, 3.81], [7.04, 7.05, 2.14], [9.49, 8.05, 1.51]], "Li": [[8.52, 2.13, 8.05], [6.79, 6.91, 5.19], [4.49, 1.54, 3.46], [1.68, 7.42, 1.45], [9.36, 0.8, 5.24], [9.07, 5.49, 0.63], [0.17, 7.27, 8.92], [1.36, 0.29, 0.64], [6.7, 2.27, 1.23], [6.36, 8.27, 7.65], [4.27, 7.04, 1.77], [5.97, 2.55, 8.63], [3.12, 0.85, 6.53], [8.48, 0.31, 2.2], [2.06, 3.19, 5.68], [3.84, 2.92, 7.78]], "O": [[1.57, 4.09, 3.7], [2.79, 5.43, 9.21], [4.09, 2.82, 9.72], [9.7, 9.02, 8.61], [6.6, 6.27, 7.68], [8.15, 2.03, 2.43], [9.47, 9.53, 3.89], [1.49, 0.39, 3.1], [5.22, 4.44, 6.94], [6.78, 5.0, 5.17], [0.92, 0.95, 8.92], [9.33, 0.56, 7.18], [4.29, 6.52, 7.71], [6.73, 4.39, 9.71], [2.17, 7.48, 8.14], [3.1, 8.39, 0.86], [6.13, 2.74, 5.39], [2.46, 3.99, 1.52], [9.86, 6.86, 6.74], [5.7, 8.44, 5.75], [9.97, 7.07, 0.76], [0.53, 2.13, 4.44], [7.36, 9.69, 8.42], [8.37, 7.85, 2.42], [5.55, 0.56, 4.94], [3.58, 8.82, 6.7], [5.13, 9.36, 0.03], [7.32, 9.71, 0.7], [8.24, 8.57, 6.66], [0.0, 9.3, 1.62], [2.69, 5.98, 2.77], [4.98, 5.39, 0.89], [7.29, 6.13, 1.05], [7.35, 1.68, 9.55], [7.52, 3.67, 7.12], [0.22, 3.13, 8.59], [3.8, 7.8, 4.53], [4.95, 1.54, 7.1], [1.47, 9.57, 7.12], [7.2, 9.22, 4.05], [6.01, 8.0, 1.77], [8.72, 7.38, 4.73], [6.63, 6.38, 3.35], [7.05, 4.05, 2.95], [9.29, 5.22, 8.75], [1.72, 6.27, 5.49], [0.77, 4.74, 6.96], [3.28, 0.65, 0.35], [2.14, 2.34, 7.37], [4.9, 1.83, 1.65], [1.2, 8.11, 3.27], [2.88, 1.64, 4.64], [9.33, 3.89, 3.42]]}}, "density": {"method": "The volume that VASP's r²SCAN+rVV10 gave after the learned potential's quench.", "known_error": "It was 4% from the measured density (root mean square) in 45 oxide glasses and dense films.", "g_per_cm3": 2.15}, "thermal_conductivity": {"method": "Calculated by the harmonic theory of Allen and Feldman, in r²SCAN+rVV10 without spin, by our plane-wave PAW DFT code. That relaxed the cell's atoms again at its volume, to 0.003 eV/Å, and found its force constants by perturbation theory, at 500 eV and Γ. They were interpolated to 4×4×4 wavevectors, with the long-ranged forces of the Born charges. A mode's diffusivity sums its couplings to the others by the heat flux, and we gave that sum's delta function a Gaussian's standard deviation of 1.8 meV, which is four spacings of the lower half of the modes. The modes have Bose–Einstein statistics, and the structure is frozen at every temperature. Anharmonicity, the long free paths of sound waves, any electrons' heat and a film's interfaces are left out.", "known_error": "It usually reads low, and it failed its check on films. For about 55 bulk oxide glasses at room temperature, it gave a median 0.8 of the measured value, and 0.65 to 1.1 for eight in ten. About a quarter of those were measured as diffusivities, which we multiplied by our own heat capacities. For 19 oxide and nitride films the median was 0.8 too, but that range was 0.5 to 1.6, and it predicted the changes between one laboratory's films no better than assuming none. In–Zn and In–Ga–Zn oxides read 0.45 to 0.75, and no oxide of Hf or Zr could be checked. Other temperatures are nearly unchecked, and the cold values can be much lower still, as Si₃N₄'s was at 100 K.", "at_300_k_w_per_m_k": 0.839, "along_x_y_and_z_at_300_k_w_per_m_k": [0.882, 0.89, 0.745], "by_temperature_w_per_m_k": {"100 K": 0.383, "150 K": 0.542, "200 K": 0.665, "250 K": 0.762, "300 K": 0.839, "400 K": 0.95, "500 K": 1.02, "600 K": 1.08}}, "dielectric_response": {"method": "Perturbation theory in r²SCAN+rVV10 by our DFT code, on a shifted 2×2×2 mesh, with the ions' part from the harmonic modes at Γ. One soft mode can dominate that part in a cell.", "known_error": "These weren't themselves checked against measurements. In 356 oxide cells both constants were a median 2% above those of a method in VASP, whose static constant erred by about 25% against measured oxides. That one was 1.6 to 1.8 times too high for five of nine films with much La or Zr, and only 0.4 to 0.6 of the four highest measured constants, those of Nb₂O₅, SrTa₂O₆, LaLuO₃ and a bismuth borate.", "electronic_dielectric_constant": 2.38, "static_dielectric_constant": 5.8, "mean_born_charges_e": {"Al": 2.66, "B": 2.19, "Li": 1.07, "O": -1.59}}, "run_times": ["r²SCAN+rVV10 relaxation, perturbation theory with a field and Allen–Feldman sums in our DFT code (99 atoms): 285 s on 16 vCPUs (AMD EPYC)."]}